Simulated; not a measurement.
{"formula": "Al4SbAs3", "space_group": "P-43m", "property": "point defect", "of": {"defect": "Mg on Al's site"}, "method": {"name": "DD-RSH-CAM supercell at one k-point, with the atoms held where r²SCAN+rVV10 left them after a search in PBEsol, and corrected for its size", "program": "VASP 6.6.1, with our DFT code for the band gap and the permittivities, and pydefect 0.10.1 for the correction", "known_error": "Four deep acceptors' levels were 0.4 to 1.2 eV deeper than measured."}, "notes": ["Charges from +1 to −1 were calculated, in a supercell of 48 atoms whose images lie 10.0 Å apart. There, at one mean-value k-point, away from Γ, VASP relaxed six defect structures with PBEsol, and then, with r²SCAN+rVV10, the best at each charge that the defect held. A relaxation stops, often at its first step in the second functional, once it is predicted to gain under 4 meV more in the first or 8 meV in the second, and that gain is counted. One that runs out of steps may have up to 50 meV left. The size correction (after Kumagai and Oba) uses a static permittivity of 10.7.", "Only the nearest neighbours are listed, so longer bonds may be left out.", "The remaining notes are on the crystal's structure and ground state.", "Without spin–orbit coupling, a narrow gap in r²SCAN+rVV10 of a compound of Sb, Te, Hg or Tl can be too wide as well as too narrow.", "With spin–orbit coupling a gap in r²SCAN+rVV10 is usually too narrow, so it needn't be nearer the real one than the gap without."], "values": {"host_band_gap_eV": 1.48, "stable_charges": [0, -1], "further_charges_may_be_stable": true, "transition_levels": [{"charges": "0/-1", "above_valence_band_eV": 0.12, "below_conduction_band_eV": 1.35}]}, "structure": {"cell": {"a": 5.79}, "sites": [["Al", "4e", 0.2591, 0.2591, 0.2591], ["Sb", "1a", 0, 0, 0], ["As", "3c", 0, 0.5, 0.5]], "relaxed_in": "r²SCAN+rVV10", "starting_structure": "an ordered model of a disordered alloy, made by putting other elements into a structure from the Materials Project or the Crystallography Open Database and relaxing it with the learned potential PET-OMat"}, "ground_state": {"method": "r²SCAN+rVV10", "program": "our DFT code", "energy_above_hull_meV_per_atom": 30, "magnetic_order": "none"}, "repeats": [{"of": "the study of a defect in DD-RSH-CAM", "report": ["Our DFT code repeated one DD-RSH-CAM run for each charge that counts, on the structure that was picked from VASP's runs, with its own PAW files. Counting from the valence-band top, it has (0/−1) at 0.15 eV (0.12 eV). VASP's values are in brackets. The gap, the step from the supercell's k-point to the true valence-band top and the permittivity weren't repeated. Our DFT code's orbitals weren't examined, so VASP's runs decide which states count.", "VASP finds no donor level, and the states that our DFT code repeated give none.", "The repeat doesn't remove any doubt that the notes give."], "run_times": {"this_calculation": ["Our DFT code, DD-RSH-CAM single point, 3 runs (48 atoms, 1 k-point): from 2.5 min to 4.3 min (spin-polarised) on 16 vCPUs (AMD EPYC), summing to 9.8 min.", "pydefect, finite-size charge corrections: 2 s on 4 vCPUs (AMD EPYC).", "Our DFT code, r²SCAN+rVV10 single point with band energies (8 atoms, 5×5×5 k-mesh, bands at 26 k-points): 10 s on 4 vCPUs (AMD EPYC).", "Together these used 2.6 vCPU-hours."]}}], "notes_on_the_results": {"notes": ["VASP then ran DD-RSH-CAM on three of the defect's structures and on the perfect cell, with the atoms held. Those are the states that were stable in r²SCAN or might become so, and the hybrid hasn't tested any other charge. The valence-band top is the perfect cell's highest level, moved by r²SCAN's step from its k-point to the true top, and the gap of 1.5 eV is DD-RSH-CAM's by our DFT code. These values leave out spin–orbit coupling, which narrows the ground state's gap by 0.14 eV. DD-RSH-CAM's share of exact exchange falls from 100% at short range to 11% at long range, which is the inverse of the crystal's electronic permittivity, and is half way between at 0.4 Å.", "As the Fermi level rises through the gap, the defect's charge goes from 0 to −1. (0/−1) lies 0.12 eV above the valence-band top and 1.35 eV below the conduction-band bottom. No positive state was found to be stable in the gap (but no starting structure put a second hole into the first one's distortion).", "Counting from the valence-band top, the study from r²SCAN+rVV10's energies, in HSE06's gap of 1.4 eV, has (0/−1) at 0.13 eV. That puts (0/−1) 1.23 eV below HSE06's conduction-band bottom. That study's energy at a charge of 0 isn't plain r²SCAN's, whose self-interaction tends to spread a carrier. The trapped hole's energy is taken from its orbital, as calculated in the same structure without that carrier.", "At a charge of −1, it has 3 As at 2.57 Å and 1 Sb at 2.69 Å, where Al had 3 As at 2.48 Å and 1 Sb at 2.60 Å. At a charge of 0, with one unpaired electron and 61% of the atoms' spin on one Sb and one As, it has 3 As at 2.54 to 2.73 Å and 1 Sb at 2.77 Å, where Al had 3 As at 2.48 Å and 1 Sb at 2.60 Å.", "These further numbers aren't settled. Another state at a charge of 0 isn't counted, since a carrier has a wide orbital, which in so small a cell gains too much by exchange with itself. If it is counted, then by DD-RSH-CAM's own states, at 0 and −1, (0/−1) lies 0.23 eV above the valence-band top. The energy of so spread a hole depends on the cell. At its one k-point, the perfect crystal's highest filled level lies 0.47 eV below the valence-band top, and the hole gains up to 0.20 eV by exchange with itself."]}, "run_times": {"this_property": ["Our DFT code, r²SCAN DFPT permittivity and Born charges with their ground state (8 atoms, 108 k-points, 500-point k-mesh for the density and further k-points of its own for the field's response): 38 s on 4 vCPUs (AMD EPYC).", "Our DFT code, RPA@r²SCAN dielectric matrix at one q-point with its ground state (8 atoms, 4 k-points, 810 empty bands, 150 eV screening cutoff): 8 s on 16 vCPUs (AMD EPYC).", "Our DFT code, DD-RSH-CAM single point (8 atoms, 5×5×5 k-mesh): 26 s on 16 vCPUs (AMD EPYC).", "Our DFT code, DD-RSH-CAM's screened stand-in single point with band energies (8 atoms, 5×5×5 k-mesh, bands at 1 k-point): 26 s on 16 vCPUs (AMD EPYC).", "Our DFT code, r²SCAN single point, 2 runs (8 atoms): 7 s (54 k-points) and 8 s (256 k-points) on 4 vCPUs (AMD EPYC).", "Our DFT code, r²SCAN single point with band energies, 3 runs (8 atoms): from 5 s (54 k-points, bands at 2 k-points) to 8 s (54 k-points, bands at 19 k-points) on 4 vCPUs (AMD EPYC), summing to 19 s.", "Our DFT code, HSE06 single point with band energies (8 atoms, 5×5×5 k-mesh, bands at 1 k-point): 29 s on 16 vCPUs (AMD EPYC).", "Our DFT code, r²SCAN DFPT Γ-point phonons, permittivity and Born charges with their ground state (8 atoms, 108 k-points, 500-point k-mesh for the density and further k-points of its own for the field's response): 20 s on 16 vCPUs (AMD EPYC).", "pydefect, finite-size charge corrections, 9 runs: 2 s each on 4 vCPUs (Intel Xeon), summing to 18 s.", "Its runs, timed or not, include those on the perfect crystal, and the semilocal search for the defect's structures."]}}